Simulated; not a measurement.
{"formula": "K5CuSb2", "space_group": "R-3m", "property": "Bader charges", "method": {"name": "r²SCAN+rVV10, with Bader's analysis of the density", "program": "our DFT code", "known_error": "In our tests on over 100 crystals, our DFT code's and VASP's mean charges of an element differed by 0.01 e in the median, and by about 0.3 e at most, in perchlorates, where our DFT code's match a calculation with all the electrons."}, "notes": ["A Bader charge is not an oxidation state: in a salt it's usually smaller, and in an alloy it also counts how the atoms share the space.", "Our own script averages the atoms' charges, and gives any maximum of the density on a bond between two like atoms of a non-metal or metalloid to those atoms.", "The values leave out spin–orbit coupling.", "The remaining notes are on the crystal's structure and ground state.", "The gap in r²SCAN+rVV10 is typically 20 to 30% too narrow, by our tests.", "With spin–orbit coupling a gap in r²SCAN+rVV10 is usually too narrow, so it needn't be nearer the real one than the gap without."], "structure": {"cell": {"a": 5.892, "c": 27.878}, "sites": [["K", "3a", 0, 0, 0], ["K", "6c", 0, 0, 0.1364], ["K", "6c", 0, 0, 0.2834], ["Cu", "3b", 0, 0, 0.5], ["Sb", "6c", 0, 0, 0.4114]], "relaxed_in": "r²SCAN+rVV10", "starting_structure": "a calculated one from the Materials Project"}, "values": {"mean_charges_e": {"K": 0.72, "Cu": -0.41, "Sb": -1.61}, "mean_basin_volumes_Å3": {"K": 24.9, "Cu": 28.9, "Sb": 63.0}}, "ground_state": {"method": "r²SCAN+rVV10", "program": "our DFT code", "energy_above_hull_meV_per_atom": 4, "magnetic_order": "none"}, "notes_on_the_results": {"notes": ["The remaining notes are on the crystal's structure and ground state.", "An estimate puts this formula's other structure higher. It rests on a stored DFT result in our DFT code's r²SCAN, shifted by a fit to the scale of our DFT code's r²SCAN+rVV10. Only the shift depends on a structure that a learned potential relaxed."]}, "run_times": {"this_property": ["Our DFT code, r²SCAN+rVV10 single point with Bader charges (8 atoms, 196 k-points): 18 s on 4 vCPUs (AMD EPYC)."]}}